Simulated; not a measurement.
{"formula": "C6H5O3N", "space_group": "P2_1", "property": "orbital make-up of the electronic states", "method": {"name": "r²SCAN+rVV10, with Löwdin's projections of the states", "program": "our DFT code", "known_error": "In our tests on 61 crystals, our DFT code and VASP agreed within 0.05 eV on a centre and 1 point on a share nine times in ten, but another choice of orbitals often changes a share by 10 to 60% of itself, and typically moves a centre by 0.1 eV, or by 0.3 for an early metal's d and 0.7 for a metal's p."}, "notes": ["Our DFT code projects the states on free atoms' orbitals, made orthogonal by Löwdin's method, and our own script averages over energy, so counts and shares are approximate.", "A shell's centre is the mean energy of the middle 80% of its filled states, over all its element's atoms, and its marks are the means around their 10% and 90% points. Its count includes its share of the bonds, so a formally empty shell has one too.", "Energies are from the valence-band top, and states are counted down to −12 eV. A shell may have gaps between its marks, so its centre is a mean and needn't be a level. Weight in a distant band can pull a mark far out, and the centre too.", "The shares of the highest filled and the lowest empty state are means over any states that are degenerate with them. Those within 0.3 eV can differ, since a flatter band nearby can outweigh that state.", "The rest of the states lies in shells that aren't named, such as most elements' outer s, or in no orbital, as between the atoms.", "The remaining notes are on the crystal's structure and ground state.", "In a crystal of molecules, the gap in r²SCAN+rVV10 was typically 35 to 45% narrower than by G₀W₀ in our tests."], "caution": "Some of these results are doubtful; see the notes after them.", "structure": {"cell": {"a": 3.641, "b": 6.818, "c": 11.091, "beta": 96.51}, "sites": [["C", "2a", -0.0051, 0, 0.149], ["C", "2a", 0.1834, 0.3346, 0.7902], ["C", "2a", 0.2548, 0.3454, 0.6688], ["C", "2a", 0.4157, 0.0113, 0.8063], ["C", "2a", 0.4137, 0.1827, 0.6175], ["C", "2a", 0.4925, 0.0166, 0.6865], ["H", "2a", 0.0508, 0.5947, 0.6655], ["H", "2a", 0.1921, 0.1532, 0.9405], ["H", "2a", 0.3831, 0.3892, 0.3501], ["H", "2a", 0.4705, 0.8864, 0.8652], ["H", "2a", 0.4737, 0.1877, 0.5241], ["O", "2a", 0.0454, 0.9789, 0.0407], ["O", "2a", 0.0841, 0.1463, 0.2169], ["O", "2a", 0.1675, 0.5059, 0.6041], ["N", "2a", 0.2668, 0.1687, 0.8528]], "relaxed_in": "r²SCAN+rVV10", "starting_structure": "a measured one from the Crystallography Open Database"}, "values": {"filled_shells": {"C 2p": {"electrons_per_atom": 2.6, "centre_eV": -5.44, "lower_mark_eV": -10.4, "upper_mark_eV": -1.2}, "H 1s": {"electrons_per_atom": 0.6, "centre_eV": -6.59, "lower_mark_eV": -10.8, "upper_mark_eV": -3.7}, "O 2p": {"electrons_per_atom": 4.7, "centre_eV": -3.18, "lower_mark_eV": -7.6, "upper_mark_eV": -0.5}, "N 2p": {"electrons_per_atom": 3.5, "centre_eV": -6.72, "lower_mark_eV": -10.8, "upper_mark_eV": -2.8}}, "shares_within_0.3_eV_of_the_valence_band_top_percent": {"C 2p": 61, "O 2p": 36, "N 2p": 2, "the rest": 1}, "shares_within_0.3_eV_of_the_conduction_band_bottom_percent": {"C 2p": 67, "N 2p": 20, "O 2p": 10, "the rest": 4}, "shares_of_the_highest_filled_state_percent": {"C 2p": 63, "O 2p": 33, "N 2p": 3, "the rest": 1}, "shares_of_the_lowest_empty_state_percent": {"C 2p": 64, "N 2p": 20, "O 2p": 11, "the rest": 5}}, "ground_state": {"method": "r²SCAN+rVV10", "program": "our DFT code", "energy_above_hull_meV_per_atom": 210, "magnetic_order": "none"}, "notes_on_the_results": {"notes": ["What a shell has below the lowest energy that is counted, as in the 2s bands of N, O and F, is left out, so its count can be short. That limit may run through a band here, so the marks and centres of C 2p, H 1s and N 2p may depend on it.", "The remaining notes are on the crystal's structure and ground state.", "Its volume ends 5% smaller than in the measured structure from which it began. The calculation leaves out thermal and zero-point expansion.", "Another structure of this formula, in space group P-1, made of separate C₆H₅O₃N molecules whose atoms are bonded differently, lies 35 meV per atom below the crystal."]}, "run_times": {"this_property": ["Our DFT code, r²SCAN+rVV10 single point with density of states (30 atoms, 84 k-points, 600-point k-mesh for the density of states): 82 s on 16 vCPUs (Intel Xeon)."]}}